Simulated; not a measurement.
{"formula": "Fe2NiCuN", "space_group": "P4/mmm", "property": "magnetic moments under pressure", "method": {"name": "r²SCAN, from cells of slightly less and more volume with the shape and atoms relaxed, at 0 K", "program": "dft", "known_error": "In our tests of r²SCAN on three strongly magnetic metals, the net moment's fall with pressure was within 12% of the measured one in two of them, but three times too small in YFe₂, and in 29 crystals whose d ln m/d ln V was 1 or more, another meta-GGA found no magnetic order in half, and typically differed by a factor of two in the rest."}, "notes": ["The remaining notes are on the crystal's structure and ground state.", "r²SCAN can give a metal moments that are too large, or that the real one lacks, and can choose the wrong order."], "caution": "The crystal's structure or ground state is in some doubt; see the notes after the results.", "values": {"log_moment_slope_with_log_volume": 0.58, "hydrostatic_bulk_modulus_GPa": 194}, "structure": {"cell": {"a": 3.778, "c": 3.75}, "sites": [["Fe", "2e", 0, 0.5, 0.5], ["Ni", "1a", 0, 0, 0], ["Cu", "1c", 0.5, 0.5, 0], ["N", "1b", 0, 0, 0.5]], "relaxed_in": "r²SCAN", "starting_structure": "a calculated one from the Alexandria database"}, "ground_state": {"method": "r²SCAN", "program": "dft", "energy_above_hull_meV_per_atom": 76, "magnetic_order": "ferromagnetic", "kind_of_order_is_decided_in_this_method": false}, "notes_on_the_results": {"notes": ["With 2% less and more volume (steps of 0.02 in ln V), and the shape and atoms relaxed, in the same magnetic order, the pressure changes by +4.04 and −3.72 GPa, which is a bulk modulus of 194 GPa. Each 1% of volume changes a by 0.33% and c by 0.34%.", "The integral of the spin density's size, which is 1.32 μB per atom, changes by −1.23% when squeezed and by +1.09% when stretched, so d ln m/d ln V is 0.58. The net moment changes by −0.057 and +0.049 μB per formula unit.", "The remaining notes are on the crystal's structure and ground state.", "The magnetic order is undecided, since the lowest states are too close to rank with confidence.", "A distortion to a lower symmetry strains the crystal by up to 2.8%, which is averaged out in the structure that is given."]}, "run_times": {"this_property": ["r²SCAN relaxation in a fixed cell, 8 runs (10 atoms, 840 k-points, spin-polarised, 1 step): 12 to 32 s each on 16 vCPUs, summing to 2.4 min."]}}